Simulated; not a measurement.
{"formula": "CsV2AsO8", "space_group": "P-3", "property": "spin–orbit splittings at the band edges", "method": {"name": "r²SCAN with spin–orbit coupling", "program": "dft", "known_error": "In our tests on 11 semiconductors with no atom heavier than tellurium, r²SCAN's split-off energies were typically 5% under the measured ones (in Carrier and Wei, arXiv:cond-mat/0403409), while its gaps are usually too narrow, and its spin splittings have had only one test against measurement (Sakano et al., arXiv:1205.3005)."}, "notes": ["The bands, and so the gap, were made self-consistent with spin–orbit coupling, with no atom moved.", "The crystal has an inversion, which with time reversal keeps every level twofold, so no band's spins are split.", "Coordinates of k are in the reciprocal axes of the conventional cell.", "The remaining notes are on the crystal's structure and ground state.", "In a chromate or an alkali metal's vanadate, the gap in r²SCAN can be too wide, as four were by 15 to 23% in our tests."], "structure": {"cell": {"a": 5.145, "c": 8.441}, "sites": [["Cs", "1a", 0, 0, 0], ["V", "2d", "1/3", "2/3", 0.3146], ["As", "1b", 0, 0, 0.5], ["O", "2d", "1/3", "2/3", 0.1232], ["O", "6g", 0.0541, 0.3088, 0.3733]], "relaxed_in": "r²SCAN", "starting_structure": "a calculated one, made by putting other elements into a structure from the Materials Project or the Crystallography Open Database and relaxing it with the learned potential PET-OMat"}, "values": {"r²SCAN_gap_without_the_coupling_eV": 3.05, "r²SCAN_gap_with_the_coupling_eV": 3.04, "valence_top_at": "A", "conduction_bottom_at": "near k = (0.67, −0.33, 0.33)", "valence_spin_splitting_meV": 0, "valence_spin_splitting_coefficient_α_eV_Å": 0, "conduction_spin_splitting_meV": 0, "conduction_spin_splitting_coefficient_α_eV_Å": 0}, "ground_state": {"method": "r²SCAN", "program": "dft", "energy_above_hull_meV_per_atom": 14, "magnetic_order": "none"}, "notes_on_the_results": {"notes": ["Without the coupling, neither edge is a threefold level that lies clear of the other bands, so no split-off energy is given."]}, "run_times": {"this_property": ["r²SCAN+SOC single point with band energies (12 atoms, 48 k-points, with a search for the band edges over many further k-points): 8 s on 16 vCPUs (AMD EPYC)."]}}